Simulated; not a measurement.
{"formula": "K5CoO2S", "space_group": "P4/mmm", "property": "electric field gradients and quadrupole couplings", "method": {"name": "r²SCAN+rVV10", "program": "dft", "known_error": "In our tests on 74 crystals, none a known magnet or with a U, 83 quadrupole couplings lay typically 10% from the measured ones, but small ones can be far off, and in four salts with nearly degenerate d orbitals Fe's Mössbauer splittings were mostly 1.6 to 3 times too large."}, "notes": ["The gradients are for atoms at rest. Vzz is the tensor's principal value of largest size. A coupling is the size of eQVzz/h, for the isotope's tabulated quadrupole moment Q (Stone, IAEA, INDC(NDS)-0833, 2021). A site's number counts its element's sites in the structure's order.", "The gradients are those of the magnetic state, whose order, uneven filling of the orbitals or slight distortion can give a site a gradient or an asymmetry that the structure's symmetry forbids. Where it makes a site's atoms differ, the largest is given. An NQR line leaves out the hyperfine field of that order, which would split it.", "The remaining notes are on the crystal's structure and ground state.", "Without a U, the gap in r²SCAN+rVV10 of a compound with moments on an open d shell can be several times too narrow.", "r²SCAN+rVV10 can choose the wrong magnetic order, or give one to a crystal that really has none."], "structure": {"cell": {"a": 5.201, "c": 8.632}, "sites": [["K", "1a", 0, 0, 0], ["K", "4i", 0, 0.5, 0.2563], ["Co", "1b", 0, 0, 0.5], ["O", "2g", 0, 0, 0.299], ["S", "1c", 0.5, 0.5, 0]], "relaxed_in": "r²SCAN+rVV10", "starting_structure": "a calculated one, made by putting other elements into a structure from the Materials Project or the Crystallography Open Database and relaxing it with the learned potential PET-OMat"}, "values": {"sites": {"K1": {"Vzz_1e21_V_per_m2": -5.68, "asymmetry": 0.0, "isotope": "39K", "quadrupole_coupling_size_MHz": 8.29, "highest_NQR_line_MHz": 4.14}, "K2": {"Vzz_1e21_V_per_m2": -4.85, "asymmetry": 0.1, "isotope": "39K", "quadrupole_coupling_size_MHz": 7.07, "highest_NQR_line_MHz": 3.54}, "Co": {"Vzz_1e21_V_per_m2": 4.64, "asymmetry": 0.0, "Vzz_axis": "along c (towards a neighbouring O)", "isotope": "59Co", "quadrupole_coupling_size_MHz": 47.1, "highest_NQR_line_MHz": 10.1}, "O": {"Vzz_1e21_V_per_m2": 0.93, "asymmetry": 0.0, "isotope": "17O", "quadrupole_coupling_size_MHz": 0.574, "highest_NQR_line_MHz": 0.172}, "S": {"Vzz_1e21_V_per_m2": -0.7, "asymmetry": 0.0, "isotope": "33S", "quadrupole_coupling_size_MHz": 1.17, "highest_NQR_line_MHz": 0.583}}}, "ground_state": {"method": "r²SCAN+rVV10", "program": "dft", "energy_above_hull_meV_per_atom": 1, "magnetic_order": "antiferromagnetic"}, "notes_on_the_results": {"notes": ["By Löwdin's projections, Co's d orbitals hold 7.62 electrons, and dxy + dx²−y² − (dxz + dyz)/2 − dz² is +1.28, with z along the axis of Vzz. These counts move charge from anions to cations, so they compare only between sites with like neighbours, and to about 0.03 electron. A positive imbalance makes Vzz more positive, but uneven p orbitals, which aren't counted, often outweigh it."]}, "run_times": {"this_property": ["r²SCAN+rVV10 single point with electric field gradients (18 atoms, 75 k-points, spin-polarised): 17 s on 16 vCPUs (AMD EPYC).", "r²SCAN+rVV10 single point (18 atoms, 75 k-points, spin-polarised): 23 s on 16 vCPUs (AMD EPYC).", "Together these used 11 vCPU-minutes."]}}